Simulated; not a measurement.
{"material": "amorphous HfO₂", "defect": "Rh in place of Hf", "method": "These results are calculated by density functional theory, in the hybrid HSE06 unless a key names another functional. The film is modelled by 6 periodic cells, with no surface, which were chosen from 12 for a low energy and a wide gap. First the learned potential PET-MAD-S 1.6 quenched them from the melt at about 70 K/ps, with springs to keep hot anions from pairing. r²SCAN then aged each by keeping whichever of over 100 local disturbances lowered it, and r²SCAN+rVV10 relaxed it to zero stress. Plain r²SCAN then relaxed its atoms once more. Each site is a random Hf atom of a cell. The film only relaxes about the defect, and isn't melted or annealed with it, so an impurity that was there during growth may be bonded otherwise. Our plane-wave PAW DFT code relaxed each charge at fixed volume and spin, first in r²SCAN (500 eV) from distorted starts and from the neighbouring charges' structures, and then in HSE06 (450 eV) from the best of those, at Γ. Spin–orbit coupling and zero-point motion are left out. Charged cells have Kumagai and Oba's correction, and vertical levels that of Gake et al., both in our own code, with the film's dielectric constants from perturbation theory in r²SCAN, at Γ in one to three of its cells.", "known_error": "In our tests, mostly on vacancies, H and main-group guests in oxides and nitrides, a site's thermodynamic level in HSE06 moved by 0.05 eV in VASP at the same structures (root mean square), by 0.2 in a cell four times as large, and by 0.2 with 60% more starts, which moved a mean of six sites by 0.1. Most hardly moved, and a few by 1 eV or more. Those starts moved HSE06's vertical levels by 0.4 eV, and formation energies in both HSE06 and r²SCAN by 0.2, apart from two sites in Si₃N₄. Where we compared them, HSE06's gaps of such cells lay from about 1.5 eV under measured ones (SiO₂ and AlN) to about 1 over (Nb₂O₅), so whether a level near an edge is in a real film's gap isn't settled.", "check_against_measurements": "In HSE06, eleven vertical levels in amorphous oxides were 0.9 eV from measured absorption, photoemission and detrapping energies (root mean square), which misses our bar of 0.6, though an absorption also has the attraction that these leave out. The error in a change was 1.2 eV, against 2.1 for predicting none. HSE06's thermodynamic levels in two silicate glasses failed against redox potentials in melts: under 80% of pairs were in order, and changes were worse than predicting none. A melt compensates each charge and these cells don't, and the errors follow the defect's charge, by about 1 eV for each unit.", "definitions": "A level is the Fermi level at which two relaxed charges are equal in energy, whatever barrier lies between them. A vertical level keeps the atoms of its first charge, and has no attraction between electron and hole. Each method's edges are its own highest filled and lowest empty levels of the same cell with nothing added. They can be tail states, and they and the film's own traps can lie on the miscoordinated atoms that a fast quench leaves. U is the level at which a charge gains an electron less that at which it loses one. It is given only at sites where every carrier is on or beside the defect, and the spin on the Rh changes in both steps with no bond between anions made or broken, so its mean needn't be the difference of the mean levels. A carrier counts as spread if under about half of it lies in a sphere of 15 atoms' volume. So small a cell can't hold a shallow, hydrogen-like state. A state with no unpaired electron is spin-restricted. Each method has its own state of each charge, which is the lowest that it found, except that one with a spread carrier has to be 0.7 eV lower to count, and one with a carrier trapped elsewhere 0.5 eV. Charges that weren't tried can be lower, as the film itself can trap further carriers. A bond is any contact within 0.45 Å of the covalent radii's sum that no third atom bridges at over 80°. Formation energies have the Fermi level at the method's own valence edge, and exchange atoms with fcc Rh and hcp Hf. They leave out what the glass itself gained, where undoing the defect shows a gain. If the Rh held all the change, its formal valence would be the charge plus 4. An atom's spin or share is that in its Voronoi cell.", "charges_tried": ["+1", "0", "−1", "−2", "−3"], "site": "6 of 6", "place_angstrom": [3.78, 1.9, 6.77], "bonds_of_the_Hf_that_was_there_in_r2scan": "O at 1.99, O at 2.02, O at 2.05, O at 2.07, O at 2.10, O at 2.43 Å", "the_host_cells_atoms_by_number_of_bonds_in_r2scan": {"Hf": {"5": 1, "6": 12, "7": 19, "8": 4}, "O": {"2": 3, "3": 42, "4": 25, "5": 2}}, "structure_before_relaxing_made_from_the_r2scan_host": {"lattice_angstrom": [[11.318, 0.218, -0.187], [0.216, 10.967, -0.018], [-0.187, -0.018, 10.689]], "positions_angstrom": {"Hf1": [10.1, 7.27, 6.88], "Hf2": [10.08, 7.34, -0.16], "Hf3": [4.22, 4.71, 1.27], "Hf4": [3.18, 8.56, 7.41], "Hf5": [4.3, 5.72, 5.97], "Hf6": [0.74, 1.91, 9.26], "Hf7": [3.31, 7.65, 10.53], "Hf8": [9.92, 6.94, 3.65], "Hf9": [4.31, 1.42, 3.61], "Hf10": [8.03, 4.73, 6.18], "Hf11": [7.99, 10.23, 10.1], "Hf12": [1.18, 5.61, 9.34], "Hf13": [7.8, 1.91, 4.42], "Hf14": [5.63, 3.45, 8.88], "Hf15": [8.94, 9.8, 5.06], "Hf16": [10.22, 3.78, 3.94], "Hf17": [-0.33, 9.79, 8.67], "Hf18": [8.78, 4.35, 9.51], "Hf19": [6.71, 10.39, 2.45], "Hf20": [6.57, 7.14, 8.35], "Hf21": [2.04, 3.28, 3.38], "Hf22": [1.45, 6.5, 2.17], "Hf23": [1.15, 5.49, 5.66], "Hf24": [7.9, 4.55, 2.11], "Hf25": [3.75, 8.6, 3.21], "Hf26": [6.62, 7.55, 4.53], "Hf27": [10.22, 2.08, 1.03], "Hf28": [1.9, 0.21, 1.03], "Hf29": [4.54, -0.04, 9.56], "Hf30": [0.54, 1.5, 5.99], "Hf31": [6.94, 7.34, 1.05], "Hf32": [6.18, 10.42, 6.59], "Hf33": [1.08, 9.06, 5.13], "Hf34": [10.05, 9.96, 1.89], "Hf35": [8.76, 1.84, 7.6], "O36": [9.69, 5.17, 2.56], "O37": [3.11, 9.21, 5.15], "O38": [9.78, 5.43, 5.28], "O39": [1.72, 8.12, 3.36], "O40": [7.88, 0.41, 6.14], "O41": [3.01, 9.28, 1.21], "O42": [3.91, 9.16, 9.28], "O43": [-0.02, 0.03, 1.91], "O44": [1.46, 3.71, 9.03], "O45": [4.67, 6.93, 7.61], "O46": [5.22, 1.12, 5.49], "O47": [6.82, 5.11, 8.75], "O48": [8.09, 9.11, 1.48], "O49": [5.84, 8.35, 2.53], "O50": [0.67, 3.43, 5.29], "O51": [7.43, 2.56, 8.99], "O52": [6.85, 9.63, 4.55], "O53": [2.89, 4.73, 4.82], "O54": [10.83, 1.2, 7.48], "O55": [6.56, 8.44, 6.69], "O56": [8.64, 3.49, 0.59], "O57": [6.64, 10.46, 8.54], "O58": [4.18, 3.32, 2.84], "O59": [8.41, 6.46, 7.53], "O60": [6.31, 1.42, 3.07], "O61": [10.65, 7.96, 8.67], "O62": [4.65, 7.15, 4.48], "O63": [10.56, 7.67, 1.81], "O64": [8.84, 0.55, 0.82], "O65": [4.28, 10.51, 7.26], "O66": [7.81, 4.04, 4.18], "O67": [8.43, 6.07, 0.42], "O68": [6.09, 5.48, 1.71], "O69": [6.28, 10.68, 0.41], "O70": [13.85, 1.58, 2.38], "O71": [8.97, 2.56, 2.78], "O72": [8.68, 7.77, 5.19], "O73": [9.27, 3.87, 7.57], "O74": [4.69, 10.48, 3.01], "O75": [0.48, 5.53, 3.71], "O76": [0.31, 5.68, 7.47], "O77": [3.1, 5.57, 10.33], "O78": [8.67, 10.98, 3.39], "O79": [-0.68, 5.29, -0.74], "O80": [1.95, 1.55, 7.47], "O81": [4.43, 3.86, 7.11], "O82": [10.03, 2.55, 9.59], "O83": [2.17, 4.61, 1.87], "O84": [4.95, 3.51, 10.67], "O85": [4.87, 1.65, 8.45], "O86": [10.4, 9.15, 3.78], "O87": [9.76, 2.22, 5.3], "O88": [2.78, 1.97, 4.98], "O89": [3.51, 6.84, 1.9], "O90": [2.57, 6.8, 6.28], "O91": [0.65, 10.94, 4.84], "O92": [10.21, 9.42, -0.15], "O93": [1.0, 6.91, 0.3], "O94": [5.38, 7.29, 10.3], "O95": [8.98, 0.03, 8.69], "O96": [7.32, 2.83, 6.29], "O97": [11.37, 7.46, 5.24], "O98": [12.01, 2.19, 11.05], "O99": [2.2, 7.41, 8.86], "O100": [10.13, 9.39, 6.61], "O101": [0.15, 2.76, 2.81], "O102": [7.8, 8.15, 9.74], "O103": [3.03, 0.9, 10.38], "O104": [7.86, 6.76, 3.06], "O105": [1.33, 9.34, 7.2], "O106": [0.72, -0.22, 9.83], "O107": [6.39, 5.84, 5.77], "Rh108": [3.78, 1.9, 6.77]}}, "gap_in_hse06_ev": 5.61, "gap_in_r2scan_ev": 4.49, "levels": [{"charges": "+1/0", "above_valence_edge_in_hse06_ev": 1.04, "below_conduction_edge_in_hse06_ev": 4.57, "above_valence_edge_in_r2scan_ev": 0.54}, {"charges": "0/−1", "above_valence_edge_in_hse06_ev": 1.76, "below_conduction_edge_in_hse06_ev": 3.85, "above_valence_edge_in_r2scan_ev": 1.24}, {"charges": "−1/−2", "above_valence_edge_in_hse06_ev": 2.98, "below_conduction_edge_in_hse06_ev": 2.63, "above_valence_edge_in_r2scan_ev": 2.34}, {"charges": "−2/−3", "above_valence_edge_in_hse06_ev": 4.33, "below_conduction_edge_in_hse06_ev": 1.28, "above_valence_edge_in_r2scan_ev": 3.49}], "vertical_levels": [{"from_charge": "+1", "to_charge": "0", "above_valence_edge_in_hse06_ev": 2.46, "below_conduction_edge_in_hse06_ev": 3.15}, {"from_charge": "0", "to_charge": "+1", "above_valence_edge_in_hse06_ev": 0.18, "below_conduction_edge_in_hse06_ev": 5.43}, {"from_charge": "0", "to_charge": "−1", "above_valence_edge_in_hse06_ev": 2.77, "below_conduction_edge_in_hse06_ev": 2.84}, {"from_charge": "−1", "to_charge": "0", "above_valence_edge_in_hse06_ev": 0.77, "below_conduction_edge_in_hse06_ev": 4.84}, {"from_charge": "−1", "to_charge": "−2", "above_valence_edge_in_hse06_ev": 4.7, "below_conduction_edge_in_hse06_ev": 0.91}, {"from_charge": "−2", "to_charge": "−1", "above_valence_edge_in_hse06_ev": 1.66, "below_conduction_edge_in_hse06_ev": 3.95}, {"from_charge": "−2", "to_charge": "−3", "above_valence_edge_in_hse06_ev": 5.52, "below_conduction_edge_in_hse06_ev": 0.09}, {"from_charge": "−3", "to_charge": "−2", "above_valence_edge_in_hse06_ev": 3.08, "below_conduction_edge_in_hse06_ev": 2.53}], "u_by_charge_in_hse06_ev": {"0": 0.72, "−1": 1.21, "−2": 1.35}, "states_in_hse06": [{"charge": "+1", "unpaired_electrons": 0, "carriers": "on or beside the defect", "lowest_of_the_charges_tried_at_fermi_levels": "below 1.04 eV", "formation_energy_in_r2scan_ev": 9.11, "correction_included_in_hse06_ev": -0.02, "bonds_of_the_added_Rh": "O at 1.80, O at 1.82, O at 1.84, O at 1.96, O at 2.00 Å", "other_minima": [{"uncorrected_energy_over_this_in_hse06_ev": 0.14, "unpaired_electrons": 2}, {"uncorrected_energy_over_this_in_hse06_ev": 0.92, "unpaired_electrons": 4}], "unpaired_electrons_tried_in_either_method": [0, 2, 4], "starts": {"HSE06": 9, "r²SCAN": 19}, "largest_force_ev_per_angstrom": 0.021, "relaxed_positions_of_atoms_that_moved_over_0.15_angstrom": {"Hf14": [5.7, 3.32, 8.92], "O42": [3.76, 9.17, 9.4], "O46": [4.95, 1.13, 5.69], "O47": [6.79, 5.01, 8.63], "O54": [11.0, 1.24, 7.49], "O60": [6.26, 1.39, 3.28], "O65": [4.38, 10.2, 7.35], "O80": [2.19, 1.52, 7.38], "O85": [4.76, 1.64, 8.34], "Rh108": [3.77, 2.07, 6.71]}}, {"charge": "0", "unpaired_electrons": 1, "carriers": "on or beside the defect", "lowest_of_the_charges_tried_at_fermi_levels": "above 1.04 eV and below 1.76 eV", "formation_energy_in_r2scan_ev": 9.66, "bonds_of_the_added_Rh": "O at 1.91, O at 1.93, O at 1.97, O at 2.04, O at 2.13, O at 2.14 Å", "atoms_with_most_spin": [{"atom": "Rh108", "spin": 0.67}, {"atom": "O80", "spin": 0.12, "from_the_added_atom_angstrom": 1.9, "bonds": "Rh at 1.93, Hf at 2.06, Hf at 2.17 Å"}, {"atom": "O46", "spin": 0.1, "from_the_added_atom_angstrom": 2.0, "bonds": "Rh at 1.97, Hf at 2.12, Hf at 2.14 Å"}], "other_minima": [{"uncorrected_energy_over_this_in_hse06_ev": 0.43, "unpaired_electrons": 3}], "unpaired_electrons_tried_in_either_method": [1, 3, 5], "starts": {"HSE06": 4, "r²SCAN": 13}, "largest_force_ev_per_angstrom": 0.01, "relaxed_positions_of_atoms_that_moved_over_0.15_angstrom": {"O80": [2.06, 1.64, 7.53], "O88": [2.78, 1.84, 5.06], "Rh108": [3.84, 1.73, 6.8]}}, {"charge": "−1", "unpaired_electrons": 0, "carriers": "on or beside the defect", "lowest_of_the_charges_tried_at_fermi_levels": "above 1.76 eV and below 2.98 eV", "formation_energy_in_r2scan_ev": 10.9, "correction_included_in_hse06_ev": 0.2, "bonds_of_the_added_Rh": "O at 1.97, O at 2.00, O at 2.04, O at 2.09, O at 2.13, O at 2.23 Å", "other_minima": [{"uncorrected_energy_over_this_in_hse06_ev": 0.21, "unpaired_electrons": 2}], "unpaired_electrons_tried_in_either_method": [0, 2, 4], "starts": {"HSE06": 2, "r²SCAN": 15}, "largest_force_ev_per_angstrom": 0.022, "relaxed_positions_of_atoms_that_moved_over_0.15_angstrom": {"Hf13": [7.65, 1.92, 4.55], "Hf14": [5.65, 3.39, 8.67], "Hf30": [0.83, 1.51, 6.07], "O44": [1.4, 3.77, 9.17], "O46": [5.48, 1.25, 5.42], "O54": [10.97, 1.25, 7.51], "O65": [4.24, 10.57, 7.04], "O80": [2.11, 1.66, 7.6], "O84": [4.87, 3.57, 10.44], "O85": [5.01, 1.52, 8.35], "O87": [9.63, 2.23, 5.4], "O96": [7.3, 2.88, 6.44], "Rh108": [3.91, 1.7, 6.73]}}, {"charge": "−2", "unpaired_electrons": 1, "carriers": "on or beside the defect", "lowest_of_the_charges_tried_at_fermi_levels": "above 2.98 eV and below 4.33 eV", "formation_energy_in_r2scan_ev": 13.24, "correction_included_in_hse06_ev": 0.62, "bonds_of_the_added_Rh": "O at 2.02, O at 2.02, O at 2.03, O at 2.13 Å", "atoms_with_most_spin": [{"atom": "Rh108", "spin": 0.86}], "other_minima": [{"uncorrected_energy_over_this_in_hse06_ev": 0.9, "unpaired_electrons": 3}], "unpaired_electrons_tried_in_either_method": [1, 3], "starts": {"HSE06": 2, "r²SCAN": 13}, "largest_force_ev_per_angstrom": 0.02, "relaxed_positions_of_atoms_that_moved_over_0.15_angstrom": {"Hf14": [5.59, 3.39, 8.73], "Hf30": [0.68, 1.52, 6.02], "O45": [4.72, 7.08, 7.56], "O46": [5.45, 1.16, 5.41], "O55": [6.72, 8.49, 6.68], "O65": [4.35, 10.25, 7.22], "O81": [4.55, 4.2, 7.2], "O84": [4.87, 3.52, 10.53], "O85": [4.91, 1.56, 8.29], "O88": [2.67, 1.84, 4.92], "Rh108": [3.78, 1.72, 6.62]}}, {"charge": "−3", "unpaired_electrons": 0, "carriers": "on or beside the defect", "lowest_of_the_charges_tried_at_fermi_levels": "above 4.33 eV", "formation_energy_in_r2scan_ev": 16.73, "correction_included_in_hse06_ev": 1.18, "bonds_of_the_added_Rh": "O at 2.02, O at 2.02, O at 2.07, O at 2.12 Å", "other_minima": [{"uncorrected_energy_over_this_in_hse06_ev": 0.14, "unpaired_electrons": 2}], "unpaired_electrons_tried_in_either_method": [0, 2, 4], "starts": {"HSE06": 2, "r²SCAN": 13}, "largest_force_ev_per_angstrom": 0.009, "relaxed_positions_of_atoms_that_moved_over_0.15_angstrom": {"Hf3": [4.23, 4.58, 1.05], "Hf13": [7.5, 1.98, 4.56], "Hf14": [5.65, 3.31, 8.52], "Hf16": [10.2, 3.66, 4.05], "Hf30": [1.15, 1.48, 6.09], "O36": [9.63, 5.09, 2.69], "O37": [3.01, 9.33, 5.04], "O42": [3.7, 9.23, 9.41], "O45": [4.71, 7.14, 7.55], "O46": [5.52, 1.26, 5.28], "O54": [10.96, 1.42, 7.39], "O55": [6.77, 8.56, 6.65], "O57": [6.71, 10.34, 8.57], "O60": [6.3, 1.44, 2.88], "O65": [4.42, 10.03, 7.3], "O66": [7.41, 4.05, 4.22], "O68": [6.06, 5.38, 1.58], "O71": [8.87, 2.58, 2.91], "O80": [2.19, 1.53, 7.75], "O81": [4.54, 4.36, 7.25], "O84": [4.86, 3.48, 10.33], "O85": [5.09, 1.37, 8.11], "O87": [9.34, 2.49, 5.46], "O91": [0.59, 11.01, 5.0], "O96": [7.1, 2.94, 6.54], "O103": [3.19, 0.87, 10.49], "O107": [6.42, 6.0, 5.85], "Rh108": [3.86, 1.69, 6.53]}}]}